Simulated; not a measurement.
{"formula": "YPdCu4", "space_group": "F-43m", "property": "relaxed structure and formation energy", "method": {"name": "r²SCAN", "program": "dft", "known_error": "On alloys and other crystals with few anions or none in our tests, it missed measured formation enthalpies by 0.05 eV per atom and volumes by 1.5% on average. Its competing phases and elements may have used one too. Put on one zero, their energies agreed within 0.13 meV per atom in nine of ten, but about one magnetic run in fifty ended in another state."}, "notes": ["A learned potential took the relaxation's first steps, and DFT finished it. No distortion of lower symmetry was looked for, except any that an order of spins or orbitals brings, so the crystal may be unstable against one.", "The hull is built from a list of measured and predicted phases of these elements, in the same method. Most of those were relaxed by a learned potential and then loosely by DFT, which in a few left the potential's cell as it was.", "In our tests the cohesive energies of 22 transition metals missed by 0.4 eV per atom on average, and a compound carries its elements' errors in proportion.", "The states at the Fermi level are averaged over about 0.1 eV.", "The formation energy is relative to hcp Y (ferromagnetic in r²SCAN, unlike the real metal; the moments lower it by about 40 meV per atom), fcc Pd (ferromagnetic in r²SCAN, unlike the real metal; the moments lower it by about 10 meV per atom) and fcc Cu."], "caution": "Some of these results are doubtful; see the notes after them.", "structure": {"cell": {"a": 7.014}, "sites": [["Y", "4a", 0, 0, 0], ["Pd", "4c", 0.25, 0.25, 0.25], ["Cu", "16e", 0.6239, 0.6239, 0.6239]], "relaxed_in": "r²SCAN", "before_relaxation": {"source": "a calculated one, made by putting other elements into a structure from the Materials Project or the Crystallography Open Database and relaxing it with the learned potential PET-OMat", "space_group": "F-43m", "cell": {"a": 7.069}, "sites": [["Y", "4a", 0, 0, 0], ["Pd", "4c", 0.25, 0.25, 0.25], ["Cu", "16e", 0.6241, 0.6241, 0.6241]]}}, "values": {"formation_energy_eV_per_atom": -0.35, "energy_above_hull_meV_per_atom": 0, "cohesive_energy_eV_per_atom": 4.32, "band_gap_eV": 0.0, "states_at_fermi_level_per_eV_per_atom": 0.65, "unenhanced_sommerfeld_coefficient_mJ_per_K2_per_mol_of_atoms": 1.53, "density_g_per_cm3": 8.65, "volume_Å3_per_atom": 14.38, "magnetic_order": "none", "dimensions_of_bonding": 3, "is_polar": false, "nearest_neighbours_Å": {"Cu–Cu": 2.46, "Pd–Cu": 2.91, "Y–Cu": 2.91}, "neighbours": {"Y": "12 Cu at 2.91 Å and 4 Pd at 3.04 Å", "Pd": "12 Cu at 2.91 Å and 4 Y at 3.04 Å", "Cu": "6 Cu (3 at 2.46 and 3 at 2.50 Å), 3 Pd at 2.91 Å and 3 Y at 2.91 Å [icosahedron]"}, "lowest_mixture_of_other_formulas": [{"formula": "YCu5", "space_group": "P6/mmm", "share_of_atoms": 0.6, "formation_energy_eV_per_atom": -0.194, "structure_is_from": "the Materials Project"}, {"formula": "Y2Pd5Cu", "space_group": "Pbam", "share_of_atoms": 0.267, "formation_energy_eV_per_atom": -0.807, "structure_is_by_analogy": true}, {"formula": "Cu", "share_of_atoms": 0.133}], "energy_above_that_mixture_meV_per_atom": -18}, "notes_on_the_results": {"notes": ["Learned potentials relaxed some other structures of this formula and put them higher, and DFT didn't calculate them, so one may still be lower. The nearest is in space group P-6m2, and is estimated to lie about 30 meV per atom higher.", "The relaxed crystal is itself among the listed phases, one built by analogy with a form of TbPdCu₄.", "No lower state came from starting with parallel spins."]}, "run_times": {"relaxation_and_ground_state": ["The learned potential PET-MAD, first guess at the structure, which DFT may not use (6 atoms): 11 s on 4 vCPUs (AMD EPYC).", "r²SCAN single point, 5 runs (6 atoms): from 6 s (7×7×7 k-mesh, light settings) to 10 s (1,024 k-points) on 4 vCPUs (AMD EPYC), summing to 42 s.", "r²SCAN relaxation (6 atoms, 432 k-points, 5 steps): 11 s on 4 vCPUs (AMD EPYC).", "r²SCAN single point with band energies (6 atoms, 8×8×8 k-mesh, bands at 96 k-points): 13 s on 4 vCPUs (AMD EPYC).", "Together these used 5.1 vCPU-minutes."]}}